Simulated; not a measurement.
{"formula": "YPO4", "space_group": "I4_1/amd", "property": "surface energy and band edges", "of": {"face": "(1 1 0)", "termination": "2 O, with YP at 0.85 Å beneath it as cut"}, "method": {"name": "r²SCAN on a slab, with HSE06 for the band edges that are marked so", "program": "dft", "known_error": "In our tests on ten faces, ionisation energies were on average 0.4 eV off in HSE06 and 0.8 in r²SCAN, and up to 1.1 and 1.7 too low (MgO), and seven faces' affinities 0.3 and 0.4 eV off on average, and up to 0.9 and 1.2; the surface energy is untested."}, "notes": ["The band edges are the crystal's own, and leave out the face's states in the gap.", "The cut breaks 13.6 Y–O (2.31 Å) bonds per nm², for the two new faces together.", "The slab is bare and stoichiometric. A learned potential (PET-OMat) chose its cut and starting positions, from which r²SCAN relaxed it, with its middle held. A reconstruction may have been missed.", "The remaining notes are on the crystal's structure and ground state.", "The gap in r²SCAN is typically 20 to 30% too narrow, by our tests."], "caution": "Some of these results are doubtful; see the notes after them.", "values": {"surface_energy_J_per_m2": 1.06, "ionisation_energy_eV": 8.13, "electron_affinity_eV": 1.54, "ionisation_energy_hse06_eV": 8.98, "electron_affinity_hse06_eV": 1.15, "gap_at_face_eV": 5.56, "filled_surface_states_above_valence_top_eV": 0.45, "empty_surface_states_below_conduction_bottom_eV": 0.58, "tensile_surface_stress_averaged_over_directions_N_per_m": 2.0, "outer_atoms_move_out_from_slab_middle_A": {"O": 0.04}}, "structure": {"origin_choice": 2, "cell": {"a": 6.904, "c": 6.026}, "sites": [["Y", "4a", 0, 0.75, 0.125], ["P", "4b", 0, 0.25, 0.375], ["O", "16h", 0, 0.0754, 0.2157]], "relaxed_in": "r²SCAN", "starting_structure": "a measured one from the Crystallography Open Database", "slab": {"atoms": 60, "thickness_A": 24.4, "surface_cell": {"a": 5.74, "b": 5.74, "gamma": 116.6}}}, "ground_state": {"method": "r²SCAN", "program": "dft", "energy_above_hull_meV_per_atom": 0, "magnetic_order": "none"}, "notes_on_the_results": {"notes": ["The gap is wider than any in our tests, so the band edges may be off by more than in those.", "The remaining notes are on the crystal's structure and ground state.", "Learned potentials relaxed some other structures of this formula and put them higher, and DFT didn't calculate them, so one may still be lower."]}, "run_times": {"this_property": ["The learned potential PET-OMat, first guess at the structure, which DFT may not use (12 atoms): 11 s on 4 vCPUs (AMD EPYC).", "The learned potential PET-OMat, screening and relaxations of candidate slabs, 3 runs (at most 128 atoms): from 67 s (1 face) to 11 min (14 faces) on 16 vCPUs, summing to 14 min.", "r²SCAN relaxation in a fixed cell, 6 runs (9 k-points, cell with vacuum): from 12 s (36 atoms, 5 steps) to 20 s (60 atoms, 5 steps) on 16 vCPUs (AMD EPYC), summing to 97 s.", "r²SCAN single point, 7 runs: from 8 s (12 atoms, 80 k-points) to 28 s (36 atoms, 9 k-points, cell with vacuum) on 4 vCPUs (AMD EPYC), summing to 2.0 min.", "r²SCAN single point, 5 runs (cell with vacuum): from 14 s (36 atoms, 16 k-points) to 64 s (60 atoms, 16 k-points) on 16 vCPUs, summing to 2.1 min.", "r²SCAN single point with band energies, 3 runs (60 atoms, cell with vacuum): from 41 s (16 k-points, bands at 24 k-points) to 66 s (12 k-points, bands at 16 k-points) on 16 vCPUs, summing to 2.5 min.", "r²SCAN single point with band energies, 2 runs (12 atoms, bands at 1 k-point): 4 s (32 k-points) and 5 s (45 k-points) on 4 vCPUs (AMD EPYC).", "HSE06 single point with band energies (12 atoms, 32 k-points, bands at 3 k-points): 7 s on 16 vCPUs (AMD EPYC).", "HSE06 single point, 3 runs (36 atoms, cell with vacuum): from 2.4 min (4 k-points) to 3.9 min (9 k-points) on 16 vCPUs (AMD EPYC), summing to 9.0 min.", "Together these used 7.9 vCPU-hours.", "These runs were for 3 cuts of its faces together."]}}